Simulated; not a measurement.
{"property": "energy of a planar fault in a random alloy", "host": "GaP", "host_structure": "zinc-blende", "alloy": "Ga(1−x)Al(x)P at x = 0.75", "fault": "intrinsic stacking fault on (1 1 1)", "series": ["The intrinsic stacking fault on (1 1 1) in zinc-blende Ga(1−x)Al(x)P"], "definition": "The energy is the excess over the same cell before it slips, for each unit of area. It's the mean over six planes, each slipped in turn in its three directions, with no atoms changing places, and so with no segregation. The alloy is taken as random, in the host's structure, and needn't be stable so.", "method": "r²SCAN in our DFT code, with plane waves and PAW, in a leaning periodic cell of 144 atoms with no vacuum, and one fault in its 19 Å. The cell is a special quasirandom one of our own making, with as many guests in each plane, annealed so that their pairs, and the changes in those on slipping, are near a random alloy's. Its volume and atoms were relaxed. After each slip the atoms and the cell's height relaxed again. The plane waves faded out smoothly about a cutoff of 360 eV, with Gaussian smearing of 0.02 eV, and energies are taken to zero width. It was relaxed on 2×2×1 k-points, and its energy is on 3×3×2. Our DFT code's search for lower electronic states ran on each final structure, and included magnetic ones. HSE06 and PBEsol repeated every slip as single points on r²SCAN's structures, at 300 and 300 eV. The structures were scaled by 0.998 for PBEsol, which brings the pure host to that functional's own volume. HSE06 took the coarser mesh, and its energies add r²SCAN's change from that to the finer one. As one of a random few per cent, r²SCAN's single points were repeated in VASP 6.6.1, at 520 eV and from our DFT code's moments, on the coarser mesh and with our DFT code's change to the finer one added. There is no spin–orbit coupling, and no vibration or temperature. r²SCAN took 3 such cells, from different seeds, and the energy is their mean. The other methods took the first alone, and add r²SCAN's change from that to the mean. The details below are the first's.", "known_errors": "The changes from the pure host missed their check against six measured alloys, of Cu, Ag, Ni and Ge. All fell, as measured, but five fell too far, and the median error was 91% (19 mJ/m²). In Cu that can take the energy below zero, where the measured ones stay positive. The one semiconductor was GeSi, whose measured change is within its own error. Real alloys needn't be random. Denser k-meshes moved three metallic alloys' energies by about 2 mJ/m² or less, which is up to a third of a small one. Six pure metals in this short cell were within 3 mJ/m² of their own records, which is 16% for Ag. Dilute cells from different seeds can be alike, and then understate the error.", "fault_energy_mJ_per_m2": {"r2SCAN": 28.1, "HSE06": 24.0, "PBEsol": 17.1, "r2SCAN in VASP": 29.3}, "agreement": "The methods agree on the sign. They span 12.2, or 50% of their mean size.", "by_cell_r2SCAN_mJ_per_m2": [28.1, 28.1, 28.1], "by_slip_mJ_per_m2": {"r2SCAN": [27.5, 28.2, 28.3, 28.5, 28.7, 27.8, 27.8, 27.7, 28.5, 28.0, 28.1, 27.7, 28.4, 28.4, 27.7, 28.5, 28.6, 28.1], "HSE06": [23.5, 24.0, 24.1, 24.3, 24.5, 23.7, 23.7, 23.7, 24.4, 23.9, 24.0, 23.6, 24.2, 24.2, 23.7, 24.3, 24.4, 24.0], "PBEsol": [16.5, 17.2, 17.3, 17.5, 17.7, 16.8, 16.7, 16.7, 17.5, 17.0, 17.2, 16.6, 17.4, 17.5, 16.7, 17.5, 17.7, 17.1], "r2SCAN in VASP": [28.9, 29.5, 29.6, 29.8, 30.0, 29.1, 29.0, 29.0, 29.8, 29.2, 29.3, 28.8, 29.4, 29.5, 28.8, 29.4, 29.6, 29.1]}, "standard_deviation_of_single_slips_r2SCAN_mJ_per_m2": 0.4, "at_the_fault_r2SCAN": {"on_the_coarser_mesh_mJ_per_m2": 27.1, "expansion_along_the_normal_ang": 0.023, "bonds_across_a_plane": {"Al–P": {"count": 27.0, "mean_ang": 2.372}, "Ga–P": {"count": 9.0, "mean_ang": 2.37}}}, "before_the_slip_r2SCAN": {"a_ang": 5.473, "a_over_the_host's": 1.0038, "bonds_in_the_cell": {"Al–P": {"count": 216.0, "mean_ang": 2.37}, "Ga–P": {"count": 72.0, "mean_ang": 2.368}}, "mean_bader_charges_e": {"Al": 2.21, "Ga": 0.93, "P": -1.89}, "cell_ang": [[11.609, -6.703, 0.0], [0.0, 13.405, 0.0], [0.0, 0.0, 18.958]], "atoms_ang": ["Al 1.937 1.119 0.393", "Ga 3.871 4.474 0.400", "Al 5.804 1.118 0.394", "Al 7.735 4.468 0.394", "Al 9.677 1.120 0.395", "Al 0.000 11.167 0.394", "Ga 1.937 7.821 0.395", "Al 3.870 -2.238 0.391", "Ga 5.800 7.815 0.398", "Al 7.740 -2.236 0.397", "Al 9.673 -5.586 0.395", "Al 0.004 4.472 0.395", "P 1.936 1.117 2.764", "P 3.870 4.470 2.767", "P 5.806 1.117 2.764", "P 7.740 4.467 2.764", "P 9.674 1.119 2.766", "P 0.000 11.168 2.765", "P 1.933 7.822 2.763", "P 3.870 -2.234 2.762", "P 5.804 7.818 2.765", "P 7.740 -2.234 2.767", "P 9.675 -5.588 2.764", "P 0.001 4.470 2.764", "Al 3.873 2.234 3.554", "Ga 5.806 5.584 3.550", "Ga 7.741 2.237 3.555", "Al 9.674 5.582 3.557", "Ga -0.002 8.934 3.554", "Al 1.935 -1.119 3.555", "Al 3.867 8.937 3.552", "Al 5.804 -1.115 3.556", "Al 7.742 -4.470 3.554", "Al 9.676 -1.116 3.557", "Al 0.000 2.235 3.556", "Al 1.934 5.589 3.553", "P 3.868 2.236 5.924", "P 5.804 5.586 5.922", "P 7.741 2.234 5.924", "P 9.677 5.584 5.926", "P 0.001 8.935 5.922", "P 1.935 -1.116 5.926", "P 3.870 8.936 5.923", "P 5.804 -1.116 5.926", "P 7.740 -4.466 5.924", "P 9.674 -1.118 5.926", "P -0.001 2.234 5.927", "P 1.935 5.585 5.924", "Al 0.001 0.001 6.717", "Al 1.932 3.350 6.717", "Ga 3.868 0.002 6.716", "Al 5.805 3.351 6.710", "Al 7.740 0.001 6.715", "Al 9.677 3.349 6.713", "Ga -0.001 6.702 6.711", "Al 1.935 10.054 6.714", "Al 3.868 6.703 6.713", "Al 5.804 -3.349 6.715", "Al 7.741 6.704 6.713", "Ga 9.676 -3.351 6.717", "P 0.000 -0.001 9.087", "P 1.935 3.347 9.086", "P 3.868 0.001 9.084", "P 5.807 3.354 9.082", "P 7.741 0.002 9.085", "P 9.678 3.352 9.084", "P 0.000 6.700 9.081", "P 1.931 10.054 9.084", "P 3.870 6.702 9.084", "P 5.801 -3.350 9.085", "P 7.741 6.703 9.083", "P 9.675 -3.353 9.085", "Ga 1.932 1.112 9.875", "Al 3.868 4.467 9.875", "Al 5.803 1.120 9.872", "Al 7.744 4.470 9.874", "Al 9.679 1.119 9.874", "Ga 0.002 11.174 9.879", "Al 1.931 7.819 9.873", "Al 3.863 -2.232 9.874", "Al 5.806 7.821 9.875", "Al 7.739 -2.235 9.873", "Ga 9.678 -5.587 9.872", "Al 0.002 4.465 9.871", "P 1.935 1.113 12.243", "P 3.868 4.468 12.245", "P 5.806 1.118 12.243", "P 7.739 4.469 12.243", "P 9.679 1.119 12.245", "P 0.002 11.171 12.245", "P 1.932 7.819 12.244", "P 3.867 -2.234 12.243", "P 5.801 7.821 12.245", "P 7.741 -2.233 12.244", "P 9.676 -5.585 12.242", "P 0.001 4.468 12.242", "Al 3.868 2.231 13.033", "Al 5.802 5.587 13.034", "Al 7.744 2.236 13.035", "Al 9.675 5.585 13.032", "Ga 0.003 8.940 13.035", "Ga 1.934 -1.120 13.034", "Al 3.864 8.938 13.036", "Al 5.801 -1.116 13.035", "Al 7.740 -4.468 13.031", "Al 9.679 -1.115 13.035", "Al 0.002 2.233 13.030", "Ga 1.933 5.588 13.033", "P 3.870 2.231 15.402", "P 5.802 5.586 15.405", "P 7.741 2.236 15.405", "P 9.676 5.585 15.403", "P 0.001 8.940 15.402", "P 1.935 -1.118 15.402", "P 3.867 8.938 15.405", "P 5.805 -1.117 15.405", "P 7.740 -4.469 15.402", "P 9.675 -1.115 15.404", "P 0.001 2.231 15.402", "P 1.935 5.585 15.403", "Al 0.001 -0.003 16.194", "Al 1.937 3.350 16.193", "Ga 3.868 -0.004 16.191", "Al 5.804 3.351 16.195", "Al 7.740 0.003 16.195", "Ga 9.678 3.351 16.191", "Al 0.002 6.706 16.192", "Ga 1.932 10.056 16.191", "Al 3.867 6.704 16.194", "Al 5.802 -3.352 16.195", "Al 7.738 6.701 16.195", "Al 9.675 -3.352 16.192", "P 0.001 -0.002 18.564", "P 1.938 3.354 18.563", "P 3.870 -0.003 18.561", "P 5.801 3.353 18.564", "P 7.741 0.000 18.565", "P 9.673 3.353 18.561", "P 0.003 6.706 18.563", "P 1.935 10.052 18.560", "P 3.868 6.703 18.565", "P 5.805 -3.355 18.565", "P 7.737 6.702 18.565", "P 9.677 -3.350 18.563"]}, "run_times": ["r²SCAN relaxation of the perfect crystal, in our DFT code (2 atoms): 7 s on 8 vCPUs (AMD EPYC).", "r²SCAN relaxation and single point of the perfect alloy, in our DFT code, 3 runs (144 atoms): 381 to 1,185 s each on 16 vCPUs (Intel Xeon).", "r²SCAN relaxation and single point of the alloy, slipped on one plane, in our DFT code, 54 runs (144 atoms): 189 to 734 s each on 16 vCPUs (AMD EPYC, Intel Xeon).", "HSE06 single points on r²SCAN's structures, in our DFT code (144 atoms): 1,695 s on 32 vCPUs (AMD EPYC).", "PBEsol search for the perfect crystal's volume, in our DFT code (2 atoms): 5 s on 8 vCPUs (AMD EPYC).", "PBEsol single points on r²SCAN's structures, in our DFT code, 19 runs (144 atoms): 85 to 355 s each on 16 vCPUs (AMD EPYC, AMD EPYC 9755, Intel Xeon)."]}